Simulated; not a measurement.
{"formula": "CsAcCdTe3", "space_group": "Cmcm", "property": "relaxed structure and formation energy", "method": {"name": "r²SCAN+rVV10", "program": "dft", "known_error": "On compounds with a large volume per atom in our tests, it missed measured formation enthalpies by 0.06 eV per atom and volumes by 1.7% on average."}, "notes": ["A learned potential took the relaxation's first steps, and DFT finished it. No distortion of lower symmetry was looked for, except any that an order of spins or orbitals brings, so the crystal may be unstable against one.", "The values with spin–orbit coupling rest on a further run, with no atom moved. All the others leave it out.", "The hull is built from a list of measured and predicted phases of these elements, in the same method. Most of those were relaxed by a learned potential and then loosely by DFT, which in a few left the potential's cell as it was.", "A label such as Te1 counts that element's sites, in the structure's order.", "The formation energy is relative to bcc Cs, hcp Cd, fcc Ac and trigonal Te.", "Our list of phases has no other structure of this formula, so none was compared.", "Actinium has no stable isotope, so this crystal is radioactive.", "The gap in r²SCAN+rVV10 is typically 20 to 30% too narrow, by our tests.", "With spin–orbit coupling a gap in r²SCAN+rVV10 is usually too narrow, so it needn't be nearer the real one than the gap without."], "structure": {"cell": {"a": 4.759, "b": 16.541, "c": 12.561}, "sites": [["Cs", "4c", 0, 0.2548, 0.25], ["Cd", "4c", 0, 0.5413, 0.25], ["Ac", "4a", 0, 0, 0], ["Te", "4c", 0, 0.9361, 0.25], ["Te", "8f", 0, 0.3671, 0.5612]], "relaxed_in": "r²SCAN+rVV10", "before_relaxation": {"source": "a guess, made by putting other elements into another crystal's structure, and relaxing or resizing it with learned potentials", "space_group": "Cmcm", "cell": {"a": 4.779, "b": 17.169, "c": 12.606}, "sites": [["Cs", "4c", 0, 0.2464, 0.25], ["Cd", "4c", 0, 0.5295, 0.25], ["Ac", "4a", 0, 0, 0], ["Te", "4c", 0, 0.93, 0.25], ["Te", "8f", 0, 0.3744, 0.5683]]}}, "values": {"formation_energy_eV_per_atom": -1.374, "energy_above_hull_meV_per_atom": 0, "cohesive_energy_eV_per_atom": 3.62, "band_gap_eV": 2.08, "gap_is_direct": true, "least_direct_gap_eV": 2.08, "density_g_per_cm3": 5.74, "volume_Å3_per_atom": 41.2, "magnetic_order": "none", "formation_energy_with_spin_orbit_eV_per_atom": -1.368, "band_gap_with_spin_orbit_eV": 1.85, "least_direct_gap_with_spin_orbit_eV": 1.85, "dimensions_of_bonding": 3, "is_polar": false, "nearest_neighbours_Å": {"Cd–Te": 2.81, "Ac–Te": 3.31, "Cs–Te": 3.83}, "neighbours": {"Cs": "8 Te (2 at 3.83, 4 at 3.92 and 2 at 4.33 Å) and 2 Cd at 4.26 Å", "Cd": "4 Te (2 at 2.81 and 2 at 2.95 Å) [CdTe₄ tetrahedron, angles 108 to 115°]", "Ac": "6 Te (2 at 3.31 and 4 at 3.33 Å) [AcTe₆ octahedron]", "Te1": "2 Cd at 2.95 Å (108° apart), 2 Ac at 3.31 Å and 2 Cs at 3.83 Å", "Te2": "1 Cd at 2.81 Å, 2 Ac at 3.33 Å and 3 Cs (2 at 3.92 and 1 at 4.33 Å)"}, "shortest_distances_of_other_pairs_Å": {"Cd–Ac": 4.0}, "lowest_mixture_of_other_formulas": [{"formula": "Cs2Cd3Te4", "space_group": "Ibam", "share_of_atoms": 0.5, "formation_energy_eV_per_atom": -0.872, "structure_is_from": "the Materials Project"}, {"formula": "Ac2Te3", "space_group": "Pnma", "share_of_atoms": 0.278, "formation_energy_eV_per_atom": -1.921, "structure_is_by_analogy": true}, {"formula": "CsAcTe2", "space_group": "R-3m", "share_of_atoms": 0.222, "formation_energy_eV_per_atom": -1.78, "structure_is_by_analogy": true}], "energy_above_that_mixture_meV_per_atom": -9}, "notes_on_the_results": {"notes": ["Through its 4 Te, Cd shares edges with 4 Ac, and corners with 2 Cd (Cd–Te–Cd 108°). Through its 6 Te, Ac shares edges with 4 Cd and 2 Ac, and corners with 2 Ac (Ac–Te–Ac 143°). That count leaves out Cs.", "No moments survive from a start with parallel spins.", "The band gap is direct, at Γ."]}, "run_times": {"relaxation_and_ground_state": ["The learned potential PET-MAD, first guess at the structure, which DFT may not use (12 atoms): 16 s on 4 vCPUs (AMD EPYC).", "r²SCAN+rVV10 single point, 2 runs (12 atoms): 30 s (12 k-points) and 62 s (24 k-points, spin-polarised) on 4 vCPUs.", "r²SCAN+rVV10 relaxation, 2 runs (12 atoms): 59 s (96 k-points, 2 steps) and 2.4 min (24 k-points, 11 steps) on 16 vCPUs (Intel Xeon).", "r²SCAN+rVV10 single point with band energies (12 atoms, 24 k-points, bands at 48 k-points): 33 s on 16 vCPUs (Intel Xeon).", "r²SCAN+rVV10 single point with band energies (12 atoms, 24 k-points, bands at 4 k-points): 39 s on 4 vCPUs (Intel Xeon).", "r²SCAN+rVV10+SOC single point with band energies, 2 runs (12 atoms, 12 k-points): 83 s (bands at 7 k-points) and 7.7 min (with a search for the band edges over many further k-points) on 16 vCPUs.", "Together these used 3.6 vCPU-hours."]}}